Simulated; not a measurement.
{"formula": "GaAlS3", "space_group": "Cc", "property": "band gap under pressure", "method": {"name": "r²SCAN, from cells of slightly less and more volume with the shape and atoms relaxed, at 0 K", "program": "dft", "known_error": "In our tests of r²SCAN on nine mostly stiff crystals without moments, the gap's dE/d ln V was on average 1.0 eV from the measured one and its dE/dP 7 meV per GPa, though a soft crystal's error per GPa can be many times that."}, "notes": ["The remaining notes are on the crystal's structure and ground state.", "The gap in r²SCAN is typically 20 to 30% too narrow, by our tests."], "caution": "The crystal's structure or ground state is in some doubt; see the notes after the results.", "values": {"gap_slope_with_pressure_meV_per_GPa": 69.6, "gap_slope_with_log_volume_eV": -2.46, "least_direct_gap_slope_with_log_volume_eV": -2.33, "hydrostatic_bulk_modulus_GPa": 35.3}, "structure": {"cell": {"a": 11.277, "b": 6.476, "c": 7.04, "beta": 121.31}, "sites": [["Ga", "4a", 0, 0.0996, 0], ["Al", "4a", 0.1583, 0.4325, 0.4885], ["S", "4a", 0.127, 0.09, 0.3844], ["S", "4a", 0.2933, 0.4208, 0.8701], ["S", "4a", 0.4588, 0.0887, 0.3562]], "relaxed_in": "r²SCAN", "starting_structure": "a calculated one, made by putting other elements into a structure from the Materials Project or the Crystallography Open Database and relaxing it with the learned potential PET-OMat"}, "ground_state": {"method": "r²SCAN", "program": "dft", "energy_above_hull_meV_per_atom": 10, "band_gap_eV": 2.76, "magnetic_order": "none"}, "notes_on_the_results": {"notes": ["With 2% less and more volume (steps of 0.02 in ln V), and the shape and atoms relaxed, the pressure changes by +0.75 and −0.67 GPa, which is a bulk modulus of 35.3 GPa. Each 1% of volume changes a by 0.46%, b by 0.37% and c by 0.18%, and the angles too.", "The r²SCAN gap changes by +49 meV when squeezed and by −49 meV when stretched, so dE/d ln V is −2.46 eV and dE/dP is 69.6 meV per GPa.", "The least direct gap changes by +46 meV when squeezed and by −47 meV when stretched, so its dE/d ln V is −2.33 eV and its dE/dP is 65.9 meV per GPa.", "The remaining notes are on the crystal's structure and ground state.", "The crystal lies 10 meV per atom above another structure of this formula, one built by analogy with a form of GaCrSe₃, in space group Pnma."]}, "run_times": {"this_property": ["r²SCAN relaxation in a fixed cell, 7 runs (10 atoms, 180 k-points): from 10 s (2 steps) to 27 s (5 steps) on 16 vCPUs (AMD EPYC), summing to 2.3 min.", "r²SCAN single point with band energies, 3 runs (10 atoms, 48 k-points): from 16 s to 17 s (both of those: bands at 61 k-points) on 4 vCPUs (AMD EPYC), summing to 50 s.", "Together these used 40 vCPU-minutes."]}}